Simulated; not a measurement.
{"formula": "Rb3Sc2PaS6", "space_group": "C2/m", "property": "electric field gradients and quadrupole couplings", "method": {"name": "r²SCAN+rVV10", "program": "dft", "known_error": "In our tests on 74 crystals, none a known magnet or with a U, 83 quadrupole couplings lay typically 10% from the measured ones, but small ones can be far off, and in four salts with nearly degenerate d orbitals Fe's Mössbauer splittings were mostly 1.6 to 3 times too large."}, "notes": ["The gradients are for atoms at rest. Vzz is the tensor's principal value of largest size. A coupling is the size of eQVzz/h, for the isotope's tabulated quadrupole moment Q (Stone, IAEA, INDC(NDS)-0833, 2021). A site's number counts its element's sites in the structure's order.", "Spin–orbit coupling is left out, which can move the gradients at and beside Pa. In our tests it moved some heavy elements' by next to nothing, and Bi's in Bi₂Se₃ by over half.", "The gradients are those of the magnetic state, whose order, uneven filling of the orbitals or slight distortion can give a site a gradient or an asymmetry that the structure's symmetry forbids. Where it makes a site's atoms differ, the largest is given. An NQR line leaves out the hyperfine field of that order, which would split it.", "The remaining notes are on the crystal's structure and ground state.", "Few compounds of Pa have been made, so a missing competing phase is likelier than usual.", "A partly filled 5f shell has several states in r²SCAN, and a calculation can end in one that is up to 0.1 eV per atom above the lowest, with another gap and another ranking of the magnetic orders.", "r²SCAN puts the filled 5f levels of protactinium too high and the empty ones too low, which can close a gap.", "r²SCAN+rVV10 can give a metal moments that are too large, or that the real one lacks, and can choose the wrong order."], "caution": "The crystal's structure or ground state is in some doubt; see the notes after the results.", "structure": {"cell": {"a": 6.774, "b": 11.733, "c": 7.94, "beta": 106.54}, "sites": [["Rb", "2a", 0, 0, 0], ["Rb", "4g", 0, 0.3349, 0], ["Sc", "4h", 0, 0.1668, 0.5], ["Pa", "2d", 0, 0.5, 0.5], ["S", "4i", 0.2188, 0, 0.6897], ["S", "8j", 0.2357, 0.3278, 0.6903]], "relaxed_in": "r²SCAN+rVV10", "starting_structure": "a calculated one from the Alexandria database"}, "values": {"sites": {"Rb1": {"Vzz_1e21_V_per_m2": -8.34, "asymmetry": 0.0, "isotope": "87Rb", "quadrupole_coupling_size_MHz": 26.9, "highest_NQR_line_MHz": 13.5}, "Rb2": {"Vzz_1e21_V_per_m2": -8.26, "asymmetry": 0.01, "isotope": "87Rb", "quadrupole_coupling_size_MHz": 26.7, "highest_NQR_line_MHz": 13.3}, "Sc": {"Vzz_1e21_V_per_m2": 0.26, "asymmetry": 0.12, "Vzz_axis": "at 55° to its shortest bond (to S)", "isotope": "45Sc", "quadrupole_coupling_size_MHz": 1.38, "highest_NQR_line_MHz": 0.296}, "Pa": {"Vzz_1e21_V_per_m2": null}, "S1": {"Vzz_1e21_V_per_m2": -2.0, "asymmetry": 0.37, "isotope": "33S", "quadrupole_coupling_size_MHz": 3.36, "highest_NQR_line_MHz": 1.72}, "S2": {"Vzz_1e21_V_per_m2": -2.0, "asymmetry": 0.35, "isotope": "33S", "quadrupole_coupling_size_MHz": 3.36, "highest_NQR_line_MHz": 1.72}}}, "ground_state": {"method": "r²SCAN+rVV10", "program": "dft", "energy_above_hull_meV_per_atom": 29, "magnetic_order": "antiferromagnetic"}, "notes_on_the_results": {"notes": ["In 10²¹ V/m², Vzz comes out as +13.8 (asymmetry 0.02) at Pa. That isn't given as a value, since the f shell may be partly filled, and this calculation can't be relied on for which of its orbitals are filled.", "At Rb1, Rb2, S1 and S2, a coarser mesh of k-points may change the gradient by up to a quarter, or by 0.04 × 10²¹ V/m² where it is small.", "The remaining notes are on the crystal's structure and ground state.", "The ground state's moments on protactinium are the spins alone, without the orbital moments that spin–orbit coupling brings. The real moments on protactinium, and their order, may be quite different, or they may vanish."]}, "run_times": {"this_property": ["r²SCAN+rVV10 single point with electric field gradients, 2 runs (24 atoms, spin-polarised): 2.0 min (180 k-points) and 2.0 min (360 k-points) on 16 vCPUs."]}}